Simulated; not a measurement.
{"material": "amorphous Si₅₂Al₂₄B₂₄ oxide", "family": "silicate glasses and oxynitrides", "design": {"base": "Si", "second": "Al", "second_percent": 24, "third": "B", "third_percent": 24, "fourth": null, "fourth_percent": 0, "nitrogen": 0}, "nominal_atomic_percent": {"Al": 8.7, "B": 8.7, "O": 63.77, "Si": 18.84}, "method": "One cell of this glass, which learned potentials quenched from the melt and DFT then relaxed. One cell's values scatter about the glass's. Springs kept the hot anions from pairing. So fast a quench leaves more disorder than a real glass has, and the composition may really crystallise or unmix. VASP then calculated the cells in r²SCAN+rVV10 at one k-point, without spin. A cell counts as relaxed if no force is over 0.15 eV/Å. A learned potential proposes how the ions follow a strain or a field, and directions in which it slides are pinned. That can leave one cell's modulus a fifth too high. The moduli are Voigt's averages, an upper bound. Neighbours are counted within 1.32 times the cation's usual distance to its three nearest anions, and their means are over the cations. The mean bond length averages each kind of bond's median. The formation energy is from the elements' crystals and molecules, whose runs had their own cutoff and k-meshes, with no correction. The electrons' responses are plain r²SCAN's. The spectrum is of independent electrons on a finer mesh, with the empty bands raised by HSE06's shift. Tauc's line is fitted where α is 30,000 to 200,000 per cm, and no gap is given where it ends well below the cells' lowest transitions. The index is at 633 nm, from ε∞ in a finite field, with that spectrum's dispersion.", "check_against_measurements": {"summary": "Against measurements on dense films and bulk glasses of oxides and oxynitrides, this method's mean error, and its root-mean-square error in a change, were: density 1% low and 5% (45 cases); Young's modulus 18% low and 21% (29 cases); index 1% high and 3% (34 cases); dielectric constant κ 3% low and 37% (76 cases); Tauc gap 13% low and 23% (31 cases, and 1 with no value). Over amorphous materials of all sorts, they were 1% high and 2% for 50 bond lengths, and 1% high and 13% for 53 coordination numbers. No formation energy or thermal conductivity was compared.", "properties": {"density": {"bar": "met", "least_change_taken_as_resolved": "12%"}, "Young's modulus": {"bar": "missed, with an error in a change of 21% (23% among films), against a bar of 11% and 64% for predicting no change", "least_change_taken_as_resolved": "26%"}, "refractive index": {"bar": "missed, with an error in a change of 4.1% among films, against a bar of 3.5% and 19% for predicting no change", "least_change_taken_as_resolved": "7%"}, "dielectric constant κ": {"bar": "missed, with an error in a change of 37% (45% among films), against a bar of 15% and 90% for predicting no change", "least_change_taken_as_resolved": "45%"}, "Tauc gap": {"bar": "missed, with an error in a change of 23%, against a bar of 9% and 39% for predicting no change", "least_change_taken_as_resolved": "26%"}, "mean bond length": {"bar": "missed, with an error in a change of 2.7% among films, against a bar of 2% and 22% for predicting no change", "least_change_taken_as_resolved": "4%"}, "mean coordination number": {"bar": "missed, with an error in a change of 13% (15% among films), against a bar of 10% and 69% for predicting no change", "least_change_taken_as_resolved": "17%"}}}, "atoms_in_the_cell": {"Al": 9, "B": 9, "O": 65, "Si": 19}, "density_g_per_cm3": 2.047, "youngs_modulus_gpa": 56.617, "mean_coordination": 3.811, "mean_bond_length_angstrom": 1.614, "formation_energy_ev_per_atom": -2.872, "bulk_modulus_gpa": 36.737, "shear_modulus_gpa": 22.772, "failures": [], "structure_from_the_learned_potential": {"cubic_cell_side_angstrom": 11.612, "positions_angstrom": {"Al": [[3.511, 10.167, 10.074], [2.392, 7.657, 10.069], [7.618, 1.893, 6.113], [8.908, 6.257, 9.301], [7.834, 8.447, 10.466], [9.619, 2.514, 8.31], [4.356, 0.819, 0.472], [5.295, 10.945, 7.079], [0.152, 2.927, 6.526]], "B": [[3.947, 5.604, 8.748], [9.786, 2.928, 10.541], [9.905, 8.96, 0.905], [7.94, 0.072, 8.141], [6.707, 11.405, 4.809], [1.142, 5.467, 4.963], [10.255, 4.494, 0.667], [3.014, 10.843, 7.215], [3.074, 4.911, 3.75]], "O": [[7.681, 10.445, 4.846], [10.392, 7.524, 1.021], [6.179, 9.146, 2.55], [7.068, 7.877, 4.696], [2.794, 1.455, 0.743], [10.224, 3.237, 0.151], [8.716, 8.677, 6.477], [7.372, 11.296, 1.684], [9.117, 5.149, 1.108], [3.763, 8.565, 10.559], [7.448, 0.424, 10.777], [5.886, 11.56, 3.774], [8.76, 10.638, 8.24], [3.784, 11.297, 6.213], [6.775, 4.196, 11.029], [8.889, 5.122, 5.125], [11.544, 11.126, 9.196], [10.369, 6.326, 10.221], [1.132, 7.27, 11.244], [3.921, 4.908, 7.543], [1.793, 3.435, 6.695], [7.847, 2.275, 0.996], [10.126, 3.383, 3.463], [8.11, 7.376, 2.284], [5.38, 2.168, 0.336], [3.871, 10.521, 8.32], [4.81, 11.466, 10.535], [6.135, 9.47, 6.678], [9.973, 3.613, 6.958], [6.546, 11.554, 8.473], [1.534, 8.872, 9.095], [5.719, 6.56, 2.972], [5.237, 6.021, 0.457], [6.442, 0.553, 5.979], [9.247, 3.733, 9.592], [9.616, 0.398, 0.618], [8.927, 9.107, 0.033], [11.387, 1.957, 8.056], [0.931, 1.604, 10.53], [7.422, 6.656, 10.434], [10.423, 0.652, 3.083], [10.965, 9.23, 7.65], [4.726, 11.115, 1.523], [3.741, 4.997, 2.558], [10.281, 6.094, 3.228], [11.437, 5.181, 0.679], [8.387, 1.312, 7.709], [8.513, 5.695, 7.739], [5.193, 5.613, 9.396], [2.221, 10.99, 10.856], [6.188, 4.126, 1.971], [3.619, 4.444, 4.925], [0.541, 0.156, 1.144], [11.492, 4.928, 5.185], [9.996, 1.624, 9.966], [7.396, 3.526, 6.6], [8.875, 8.144, 9.028], [2.865, 6.21, 9.219], [1.652, 10.699, 7.25], [1.739, 5.31, 3.743], [10.492, 9.838, 1.735], [8.682, 1.631, 4.8], [1.841, 5.914, 6.041], [6.58, 9.553, 10.206], [11.33, 1.9, 5.224]], "Si": [[6.077, 5.631, 10.725], [8.616, 4.572, 6.619], [8.051, 0.706, 0.657], [6.749, 7.764, 3.128], [6.529, 3.185, 0.685], [11.518, 1.085, 9.443], [5.999, 10.745, 2.359], [6.323, 11.109, 10.106], [2.836, 4.632, 6.392], [10.147, 1.851, 4.151], [9.382, 9.163, 7.843], [10.184, 4.817, 4.211], [7.354, 9.09, 5.715], [11.377, 6.573, 11.435], [1.641, 0.625, 0.049], [0.674, 9.934, 8.321], [5.192, 5.406, 1.983], [10.69, 11.491, 1.695], [9.402, 6.508, 1.967]]}}, "structure_relaxed_by_dft": {"cubic_cell_side_angstrom": 11.578, "positions_angstrom": {"Al": [[3.504, 10.162, 10.035], [2.411, 7.648, 10.05], [7.554, 1.92, 6.096], [8.907, 6.224, 9.291], [7.809, 8.416, 10.446], [9.564, 2.516, 8.282], [4.338, 0.816, 0.472], [5.265, 10.948, 7.042], [0.12, 2.922, 6.496]], "B": [[3.949, 5.577, 8.729], [9.747, 2.937, 10.508], [9.877, 8.919, 0.916], [7.912, 0.076, 8.106], [6.693, 11.391, 4.789], [1.134, 5.419, 4.952], [10.255, 4.467, 0.678], [2.986, 10.844, 7.182], [3.07, 4.859, 3.735]], "O": [[7.682, 10.442, 4.845], [10.379, 7.493, 1.028], [6.165, 9.114, 2.524], [7.06, 7.869, 4.676], [2.789, 1.492, 0.719], [10.217, 3.219, 0.143], [8.679, 8.647, 6.474], [7.34, 11.26, 1.642], [9.108, 5.121, 1.111], [3.775, 8.569, 10.534], [7.441, 0.445, 10.709], [5.875, 11.523, 3.746], [8.74, 10.616, 8.223], [3.751, 11.297, 6.172], [6.768, 4.156, 10.996], [8.845, 5.102, 5.093], [11.485, 11.093, 9.185], [10.368, 6.31, 10.206], [1.165, 7.256, 11.232], [3.912, 4.852, 7.537], [1.774, 3.392, 6.685], [7.879, 2.266, 0.99], [10.084, 3.368, 3.422], [8.086, 7.339, 2.272], [5.399, 2.136, 0.4], [3.849, 10.525, 8.287], [4.8, 11.456, 10.501], [6.098, 9.469, 6.637], [9.923, 3.6, 6.925], [6.516, 11.525, 8.432], [1.544, 8.865, 9.081], [5.694, 6.537, 2.973], [5.234, 5.981, 0.458], [6.399, 0.571, 5.956], [9.216, 3.756, 9.56], [9.607, 0.356, 0.575], [8.891, 9.062, 0.053], [11.334, 1.955, 8.028], [0.885, 1.62, 10.511], [7.417, 6.621, 10.412], [10.336, 0.64, 3.062], [10.936, 9.192, 7.631], [4.681, 11.066, 1.511], [3.745, 4.935, 2.549], [10.276, 6.077, 3.226], [11.435, 5.16, 0.694], [8.35, 1.317, 7.666], [8.524, 5.717, 7.709], [5.197, 5.58, 9.368], [2.216, 10.996, 10.809], [6.222, 4.117, 1.989], [3.612, 4.398, 4.918], [0.548, 0.166, 1.16], [11.455, 4.866, 5.178], [9.928, 1.627, 9.923], [7.343, 3.546, 6.612], [8.859, 8.121, 9.024], [2.874, 6.204, 9.194], [1.623, 10.701, 7.236], [1.732, 5.259, 3.731], [10.468, 9.794, 1.751], [8.607, 1.662, 4.775], [1.832, 5.865, 6.036], [6.567, 9.531, 10.174], [11.255, 1.88, 5.208]], "Si": [[6.078, 5.596, 10.694], [8.577, 4.581, 6.6], [8.047, 0.696, 0.627], [6.729, 7.739, 3.116], [6.549, 3.165, 0.706], [11.453, 1.087, 9.416], [5.971, 10.709, 2.33], [6.306, 11.087, 10.064], [2.829, 4.58, 6.385], [10.078, 1.843, 4.126], [9.351, 9.135, 7.834], [10.148, 4.79, 4.193], [7.332, 9.079, 5.698], [11.377, 6.553, 11.419], [1.627, 0.651, 0.053], [0.664, 9.912, 8.305], [5.19, 5.373, 1.987], [10.659, 11.444, 1.69], [9.386, 6.48, 1.969]]}}, "run_times": ["melt and quench on the learned potential PET-MAD-S 1.6 (with VASP's single points, to correct its pressure), 6 runs (97 to 102 atoms): 5,698 to 8,266 s each on 4 vCPUs (AMD EPYC).", "r²SCAN+rVV10 relaxation in VASP, 6 runs (97 to 102 atoms): 271 to 1,022 s each on 16 vCPUs (AMD EPYC, Intel Xeon).", "r²SCAN response to a field in VASP, 4 runs (97 to 102 atoms): 1,502 to 1,947 s each on 16 vCPUs (AMD EPYC).", "r²SCAN response to a field in VASP (again, by damped steps, as the Born charges had missed their sum rule), 2 runs (102 atoms): 1,101 to 1,781 s each on 16 vCPUs (AMD EPYC, Intel Xeon).", "r²SCAN+rVV10 force constants in VASP, 4 runs (97 to 102 atoms): 395 to 648 s each on 16 vCPUs (AMD EPYC, Intel Xeon).", "r²SCAN+rVV10 elastic constants in VASP, 6 runs (97 to 102 atoms): 654 to 1,564 s each on 16 vCPUs (AMD EPYC, Intel Xeon).", "HSE06 levels in VASP, 4 runs (97 to 102 atoms): 77 to 169 s each on 16 vCPUs (AMD EPYC, Intel Xeon).", "r²SCAN optical spectrum in VASP, 4 runs (97 to 102 atoms): 360 to 585 s each on 16 vCPUs (AMD EPYC, Intel Xeon)."]}